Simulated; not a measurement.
{"formula": "SrV2O2F8", "space_group": "C2/m", "property": "Seebeck coefficient against doping and temperature", "of": {"carriers": "electrons"}, "method": {"name": "Boltzmann equation at a constant relaxation time, on r²SCAN's bands with spin–orbit coupling and without rVV10", "program": "The DFT code and BoltzTraP2 26.3.1", "known_error": "In our only tests with gaps over 1 eV in r²SCAN, on three oxides and TiCoSb, whose gaps reach 2.2 eV, it fell short of all 14 measured coefficients, typically by a third."}, "notes": ["BoltzTraP2 interpolated the bands from 183 k-points that symmetry leaves distinct, and misses further points near the edges by about 1 meV.", "Each mass is that of one parabolic band with as many electrons and the same conductivity or Seebeck coefficient.", "While one sign of carrier conducts, the coefficient depends on how the relaxation time changes with energy, and not on its length. The second set of values has scattering in proportion to the density of states, which in doped crystals missed measurements by more, nearly always falling short, and sometimes had the wrong sign.", "Doping only moves the Fermi level in the static crystal's bands, which is crude at 10²¹ per cm³. Phonon drag and polarons are left out, and whether the crystal can be so doped or so heated isn't calculated.", "The remaining notes are on the crystal's structure and ground state.", "In our tests on thirteen oxides of pentavalent V, the gap in r²SCAN was from 13% narrower than the measured one to 30% wider, and more often wider."], "caution": "Some of these results are doubtful; see the notes after them.", "structure": {"cell": {"a": 7.466, "b": 7.638, "c": 7.207, "beta": 116.1}, "sites": [["Sr", "2a", 0, 0, 0], ["V", "4i", 0.3461, 0, 0.7369], ["O", "4i", 0.3223, 0, 0.5116], ["F", "4i", 0.0954, 0, 0.7103], ["F", "4i", 0.3801, 0, 0.0963], ["F", "8j", 0.1433, 0.2683, 0.2048]], "relaxed_in": "r²SCAN+rVV10", "starting_structure": "a guess, made by putting other elements into another crystal's structure, and relaxing or resizing it with learned potentials"}, "values": {"net_doping_per_cm3": [1e+18, 1e+19, 1e+20, 1e+21], "seebeck_coefficient_microvolt_per_K": {"300 K": [-793, -595, -397, -204], "600 K": [-839, -640, -442, -242], "900 K": [-849, -651, -452, -251]}, "seebeck_coefficient_with_scattering_by_density_of_states_microvolt_per_K": {"300 K": [-736, -538, -340, -144], "600 K": [-804, -606, -407, -208], "900 K": [-828, -629, -430, -230]}, "seebeck_coefficient_by_axis_microvolt_per_K": {"best conducting": {"300 K": [-792, -594, -396, -203], "600 K": [-839, -641, -442, -242], "900 K": [-850, -652, -453, -252]}, "second": {"300 K": [-794, -596, -398, -204], "600 K": [-839, -640, -442, -241], "900 K": [-849, -651, -452, -251]}, "third": {"300 K": [-787, -589, -391, -196], "600 K": [-828, -629, -430, -229], "900 K": [-840, -641, -443, -241]}}, "conductivity_over_relaxation_time_1e18_per_ohm_m_s": {"300 K": [0.0016, 0.016, 0.15, 1.4], "600 K": [0.00077, 0.0077, 0.077, 0.72], "900 K": [0.00051, 0.0051, 0.051, 0.48]}, "conductivity_over_relaxation_time_by_axis_1e18_per_ohm_m_s": {"best conducting": {"300 K": [0.0024, 0.024, 0.23, 2.1], "600 K": [0.0012, 0.012, 0.12, 1.1], "900 K": [0.00078, 0.0077, 0.077, 0.73]}, "second": {"300 K": [0.0022, 0.022, 0.22, 2.0], "600 K": [0.0011, 0.011, 0.11, 1.0], "900 K": [0.00073, 0.0073, 0.073, 0.69]}, "third": {"300 K": [7.3e-05, 0.00073, 0.0072, 0.064], "600 K": [3.4e-05, 0.00034, 0.0033, 0.031], "900 K": [2.1e-05, 0.00021, 0.0021, 0.02]}}, "fermi_level_above_the_conduction_band_bottom_eV": {"300 K": [-0.19, -0.13, -0.07, -0.01], "600 K": [-0.44, -0.32, -0.2, -0.08], "900 K": [-0.69, -0.51, -0.33, -0.15]}, "conductivity_mass_in_electron_masses": {"300 K": [18, 18, 18, 21], "600 K": [36, 36, 37, 39], "900 K": [55, 55, 56, 59]}, "seebeck_mass_in_electron_masses": {"300 K": [10, 10, 10, 9.9], "600 K": [7.2, 7.2, 7.2, 6.8], "900 K": [5.2, 5.2, 5.2, 4.9]}, "highest_power_factor_over_relaxation_time_1e10_W_per_m_K2_s": {"300 K": 5.7, "600 K": 4.2, "900 K": 3.0}, "doping_at_that_power_factor_per_cm3": {"300 K": 1e+21, "600 K": 1e+21, "900 K": 1e+21}, "seebeck_coefficient_at_that_power_factor_microvolt_per_K": {"300 K": -204, "600 K": -242, "900 K": -251}, "gap_of_these_bands_eV": 3.64}, "ground_state": {"method": "r²SCAN+rVV10", "program": "dft", "energy_above_hull_meV_per_atom": 0, "magnetic_order": "none"}, "notes_on_the_results": {"notes": ["The electrons are so heavy that they may hop rather than move in bands, which the calculation assumes.", "The bands have a gap of 3.64 eV, against a gap of 3.64 eV without spin–orbit coupling.", "Within 0.3 eV of their bottom, the conduction bands have minima at Γ (one valley) and at the zone-boundary point k = (0, 0, 0.5) (one valley, 0.04 eV higher). Here k is in the reciprocal axes of the conventional cell. Valleys with a barrier of under 15 meV between them count as one.", "The values without an axis are for grains of all orientations side by side. In so low a symmetry the axes are the conductivity's principal ones, which are found anew at each doping and temperature. It can conduct under 5% as well along the third as it does at best, so the coefficient there is of little use.", "The highest power factor is sought among the dopings of 10¹⁷ to 10²¹ per cm³ that give the coefficient the carriers' own sign, and leave the Fermi level within 0.5 eV of the gap. At 300, 600 and 900 K it is still rising at one of those limits."]}, "run_times": {"this_property": ["r²SCAN single point, 2 runs (13 atoms): 11 s (54 k-points) and 20 s (243 k-points) on 4 vCPUs (AMD EPYC).", "r²SCAN single point with band energies (13 atoms, 54 k-points, bands at 89 k-points): 8 s on 16 vCPUs (AMD EPYC).", "r²SCAN single point with band energies (13 atoms, 54 k-points, bands at 5 k-points): 10 s on 4 vCPUs (AMD EPYC).", "r²SCAN+SOC single point with band energies, 2 runs (13 atoms, 54 k-points): 15 s (bands at 70 k-points) and 23 s (bands at 145 k-points) on 16 vCPUs (AMD EPYC).", "BoltzTraP2, band interpolation and Boltzmann transport (13 atoms, 13 bands, 183 irreducible k-points): 5 s on 4 vCPUs (AMD EPYC).", "BoltzTraP2, band interpolation and search for valleys (13 atoms, 13 bands, 183 irreducible k-points): 2 s on 4 vCPUs (AMD EPYC).", "Together these used 15 vCPU-minutes."]}}